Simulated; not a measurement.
{"material": "Hf₂Ga₃ on 6H-SiC(0001)", "family": "contacts to silicon carbide", "design": {"semiconductor": "6H-SiC", "face": "(0001)", "contact": "Hf2Ga3"}, "name": "Hf₂Ga₃ on 6H-SiC(0001)", "semiconductor": "6H-SiC", "semiconductor_face": "(0001)", "contact": "Hf2Ga3", "contact_structure": "relaxed from COD 1522706", "contact_space_group": "Fdd2", "spin": "none, so any magnetic order is left out", "terminating_element": null, "segregated_element": null, "method": "Periodic cells of alternating semiconductor and contact, each with two interfaces and its own orientation of the contact, which takes the strain. The learned potential PET-MAD chose each cell's endings and arrangement. Our DFT code then relaxed all but the semiconductor's middle in r²SCAN (PAW, 480 eV). A barrier joins r²SCAN's Fermi level to the bulk's HSE06 band edges through the electrostatic potential in that middle, with spin–orbit coupling in the valence edge. It is the named face's, and the interface energy is the mean of that face's and the opposite one's. The interface energy is against the bulk semiconductor and the strained contact, whose strain energy is the learned potential's, at the chemical potentials given, which are in the middle of any range that is left free, and against the pure element for any added atoms. That with no reservoir has each cell at the potentials that favour it least, of those that the two crystals allow. A relaxation has settled once its forces are under 0.12 eV/Å and the next step promises under 0.03 eV, or once they are under 0.35 eV/Å and two steps have gained under 0.03 eV.", "check_against_measurements": {"summary": "This method failed its comparison with measurements on such contacts. Against 8 published barriers of cleanly laid or reacted contacts on bare 6H-SiC, it was 0.39 eV off (root mean square), and 0.18 eV too high on average. Seven more, on oxygen-covered 3C-SiC, were 0.71 eV too low. Over all 15, the difference between two contacts was 0.51 eV off, which is worse than the 0.41 eV of predicting none, and had the right sign in only 12 of 23 pairs that differ by 0.2 eV or more. Most compounds, and interface energies, are unchecked. The calculated gaps are 0.11 to 0.14 eV under the measured ones in Hara's thesis (Kyoto University). So these values are this method's, and aren't known to be a real contact's.", "properties": {}}, "notes": ["on this polar face the barrier is rough, as the potential's slope in the semiconductor's middle is followed in a straight line to the face", "every interface is clean and at 0 K; the search lets the outer 3 to 4 Å of each crystal mix, which for a reactive metal can take up most or all of the contact, as that may be only 11 Å thick", "the search is short and can miss the lowest arrangement, and the barriers have no image lowering or band bending", "the k-mesh is shifted to leave out the zone's centre, so states at a band's very edge aren't sampled; a negative barrier means that the Fermi level lies in the band, and its size is rough", "VASP supplied the band edges' small steps from the k-mesh to the true extrema, and the spin–orbit shift", "the search could add or remove outer atoms, so the element that meets the contact needn't be the one that usually ends this face"], "caution": "Some of these results are doubtful; see the notes after them.", "electron_barrier_eV": 0.79, "hole_barrier_eV": 2.12, "hse06_band_gap_eV": 2.91, "interface_energy_J_per_m2": 1.59, "interface_energy_with_no_reservoir_J_per_m2": 2.51, "values_are": "means over the cells", "cells_without_a_result": 0, "barrier_standard_error_eV": 0.27, "barrier_standard_error_is": "from the 0.27 eV by which such a contact's cells usually scatter", "chemical_potentials_against_the_elements_eV": {"Si": -0.36, "C": -0.36, "Hf": -0.7, "Ga": -0.47}, "cells": [{"contact_face": "(010)", "contact_strains_percent": [-1.4, -2.1], "area_angstrom2": 24.6, "formula": "C24Ga12Hf11Si26", "electron_barrier_eV": 0.79, "hole_barrier_eV": 2.12, "interface_energy_J_per_m2": 1.59, "rough_electron_barrier_at_the_opposite_face_eV": 0.88, "k_mesh": [6, 6, 1], "largest_force_eV_per_angstrom": 0.057, "relaxation_settled": true, "thickest_mixed_layer_angstrom": 2.0, "contact_atoms": 23, "contact_atoms_over_3.6_angstrom_from_the_semiconductors": 15, "structure_from_the_learned_potential": {"lattice_angstrom": [[0.0, 5.329, 0.0], [-4.615, -2.664, 0.0], [1.667, 1.619, 38.062]], "species": ["Ga", "Ga", "Hf", "Ga", "Hf", "Si", "Si", "Hf", "Hf", "C", "C", "C", "Si", "Si", "Si", "C", "C", "C", "Si", "Si", "Si", "C", "C", "C", "Si", "Si", "Si", "C", "C", "C", "Si", "Si", "Si", "C", "C", "C", "Si", "Si", "Si", "C", "C", "C", "Si", "Si", "Si", "C", "C", "C", "Si", "Si", "Si", "C", "C", "C", "Si", "Si", "Si", "Hf", "Ga", "Ga", "Hf", "Ga", "Hf", "Ga", "Ga", "Hf", "Ga", "Hf", "Ga", "Ga", "Hf", "Ga", "Hf"], "cartesian_positions_angstrom": [[-1.432, 1.153, -14.694], [-3.719, 2.543, -14.684], [-1.46, 3.782, -13.622], [-3.412, 0.758, -12.961], [-4.415, -1.707, -12.192], [-2.037, 2.261, -11.277], [-2.012, -0.299, -11.182], [-4.492, 0.934, -10.066], [-3.07, -1.738, -9.254], [-4.58, -0.846, -7.9], [-3.119, 1.791, -7.899], [-1.527, 4.387, -7.875], [-0.063, -0.02, -7.234], [-1.491, 2.616, -7.224], [-3.06, 0.071, -7.217], [-3.071, 0.004, -5.337], [-0.007, 0.006, -5.346], [-1.54, 2.652, -5.338], [0.001, 1.775, -4.711], [-1.539, 4.437, -4.713], [-3.08, 1.78, -4.71], [0.0, 1.776, -2.831], [-1.538, 4.441, -2.831], [-3.077, 1.776, -2.831], [-1.538, 0.888, -2.204], [-3.077, -1.776, -2.204], [0.0, 3.553, -2.204], [-1.538, 0.888, -0.317], [-3.077, -1.776, -0.317], [0.0, 3.553, -0.317], [-3.077, 0.0, 0.314], [0.0, 0.0, 0.314], [-1.538, 2.664, 0.314], [-3.077, 0.0, 2.206], [0.0, 0.0, 2.206], [-1.538, 2.664, 2.206], [-1.538, 0.888, 2.831], [-3.077, -1.776, 2.831], [0.0, 3.553, 2.831], [-1.537, 0.89, 4.723], [-3.076, -1.779, 4.723], [-0.003, 3.555, 4.723], [0.006, 1.779, 5.343], [-1.544, 4.444, 5.348], [-3.078, 1.77, 5.347], [-4.606, -0.882, 7.235], [-3.078, 1.768, 7.244], [-1.548, -0.881, 7.246], [-1.534, 2.662, 7.842], [-4.615, 2.672, 7.846], [-3.083, -0.0, 7.909], [-1.523, 2.656, 9.713], [-4.614, -2.646, 9.723], [-3.085, 0.004, 9.855], [-1.477, 4.4, 10.352], [-3.074, 1.862, 10.363], [-0.074, 1.738, 10.46], [-3.046, 0.001, 12.342], [-0.79, 4.055, 12.788], [-3.025, 2.645, 12.86], [-0.698, 1.354, 14.004], [-3.808, 0.923, 14.809], [-2.122, 4.072, 15.363], [-4.39, -2.513, 16.385], [-2.069, 1.48, 16.558], [-4.39, 0.076, 17.492], [-1.466, -0.522, 18.164], [-3.106, 2.723, 18.927], [-0.795, 1.454, 19.814], [-3.089, 0.117, 20.027], [-0.774, 4.049, 20.912], [-3.791, -1.829, 21.67], [-2.093, 1.42, 22.362]]}, "structure_relaxed_in_r2scan": {"lattice_angstrom": [[0.0, 5.329, 0.0], [-4.615, -2.664, 0.0], [1.62, 1.64, 38.112]], "species": ["Ga", "Ga", "Hf", "Ga", "Hf", "Si", "Si", "Hf", "Hf", "C", "C", "C", "Si", "Si", "Si", "C", "C", "C", "Si", "Si", "Si", "C", "C", "C", "Si", "Si", "Si", "C", "C", "C", "Si", "Si", "Si", "C", "C", "C", "Si", "Si", "Si", "C", "C", "C", "Si", "Si", "Si", "C", "C", "C", "Si", "Si", "Si", "C", "C", "C", "Si", "Si", "Si", "Hf", "Ga", "Ga", "Hf", "Ga", "Hf", "Ga", "Ga", "Hf", "Ga", "Hf", "Ga", "Ga", "Hf", "Ga", "Hf"], "cartesian_positions_angstrom": [[-1.396, 1.151, -14.725], [-3.688, 2.531, -14.718], [-1.442, 3.778, -13.639], [-3.36, 0.718, -13.021], [-4.425, -1.714, -12.255], [-2.017, 2.273, -11.296], [-1.982, -0.291, -11.183], [-4.464, 0.926, -10.062], [-3.092, -1.736, -9.274], [-4.587, -0.846, -7.893], [-3.119, 1.79, -7.9], [-1.541, 4.396, -7.866], [-0.06, -0.017, -7.243], [-1.504, 2.628, -7.236], [-3.063, 0.064, -7.222], [-3.075, 0.006, -5.335], [-0.008, 0.007, -5.346], [-1.545, 2.654, -5.341], [-0.004, 1.777, -4.718], [-1.542, 4.439, -4.721], [-3.081, 1.78, -4.717], [0.0, 1.776, -2.831], [-1.538, 4.441, -2.831], [-3.077, 1.776, -2.831], [-1.538, 0.888, -2.204], [-3.077, -1.776, -2.204], [0.0, 3.553, -2.204], [-1.538, 0.888, -0.317], [-3.077, -1.776, -0.317], [0.0, 3.553, -0.317], [-3.077, 0.0, 0.314], [0.0, 0.0, 0.314], [-1.538, 2.664, 0.314], [-3.077, 0.0, 2.206], [0.0, 0.0, 2.206], [-1.538, 2.664, 2.206], [-1.538, 0.888, 2.831], [-3.077, -1.776, 2.831], [0.0, 3.553, 2.831], [-1.535, 0.889, 4.72], [-3.074, -1.78, 4.719], [-0.001, 3.553, 4.719], [0.008, 1.778, 5.342], [-1.542, 4.443, 5.345], [-3.075, 1.769, 5.345], [-4.6, -0.887, 7.231], [-3.072, 1.763, 7.237], [-1.541, -0.888, 7.239], [-1.528, 2.655, 7.844], [-4.609, 2.666, 7.846], [-3.074, -0.005, 7.905], [-1.521, 2.646, 9.715], [-4.608, -2.666, 9.719], [-3.07, -0.004, 9.857], [-1.461, 4.383, 10.368], [-3.069, 1.855, 10.382], [-0.068, 1.718, 10.467], [-3.056, -0.003, 12.339], [-0.804, 4.021, 12.813], [-3.038, 2.646, 12.878], [-0.735, 1.354, 13.996], [-3.817, 0.951, 14.808], [-2.151, 4.105, 15.378], [-4.41, -2.483, 16.391], [-2.093, 1.505, 16.545], [-4.431, 0.093, 17.517], [-1.478, -0.476, 18.18], [-3.106, 2.731, 18.924], [-0.806, 1.467, 19.836], [-3.097, 0.122, 20.028], [-0.776, 4.052, 20.936], [-3.807, -1.802, 21.685], [-2.113, 1.425, 22.365]]}}], "notes_on_the_results": {"notes": ["in its cell the two crystals have mixed, so the interface isn't abrupt: the barrier there is that of the mixed layer found, and not of the contact's own crystal and face, and the interface energy includes the heat of that reaction, as far as this thin cell and short search let it go", "the search could add or remove atoms at the chemical potentials given, as if from a reservoir, and the interface energy includes what that gained; had the two crystals been their only source, with pure elements left over, the same cells would give 2.51 J/m², or less if those elements reacted in turn"]}, "run_times": ["structure search with the learned potential PET-MAD (73 atoms): 836 s on 16 vCPUs (AMD EPYC).", "r²SCAN relaxation in our DFT code (73 atoms): 77 s on 16 vCPUs (AMD EPYC).", "r²SCAN single point in our DFT code (73 atoms): 125 s on 16 vCPUs (AMD EPYC)."]}